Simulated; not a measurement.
{"formula": "Cs2Sb", "space_group": "Pnma", "property": "relaxed structure and ground state", "method": {"name": "PBE", "program": "VASP 6.6.1", "in_general": "The crystal is relaxed with density functional theory in VASP, a plane-wave PAW code, using PBE, a GGA functional, with spin. DFT starts from a learned potential's guess (PET-MAD or PET-OMat) where that lies near the starting structure, and from the starting structure too where the guess goes far. A few collinear magnetic orders are tried wherever a moment survives, and the relaxation keeps the starting symmetry unless such an order lowers it. All this is at 0 K, for perfectly ordered crystals, without zero-point energy, spin–orbit coupling, a Hubbard U or long-range dispersion forces. VASP gives the energies, forces and stresses, and our own optimiser moves the atoms and the cell, with the stress corrected for the finite cutoff."}, "structure": {"cell": {"a": 16.647, "b": 6.542, "c": 11.259}, "sites": [["Cs", "4c", 0.0246, 0.25, 0.1501], ["Cs", "4c", 0.2105, 0.25, 0.8769], ["Cs", "4c", 0.2656, 0.25, 0.2117], ["Cs", "4c", 0.4446, 0.25, 0.8991], ["Sb", "4c", 0.1656, 0.25, 0.5323], ["Sb", "4c", 0.3414, 0.25, 0.5652]], "relaxed_in": "PBE", "starting_structure": "a measured one from the Crystallography Open Database", "before_relaxation": {"space_group": "Pnma", "cell": {"a": 15.985, "b": 6.319, "c": 10.995}, "sites": [["Cs", "4c", 0.0065, 0.25, 0.1743], ["Cs", "4c", 0.2044, 0.25, 0.9059], ["Cs", "4c", 0.2561, 0.25, 0.2398], ["Cs", "4c", 0.4393, 0.25, 0.9136], ["Sb", "4c", 0.1618, 0.25, 0.5629], ["Sb", "4c", 0.3436, 0.25, 0.5916]]}}, "values": {"volume_Å3_per_atom": 51.09, "density_g_per_cm3": 4.2, "formation_energy_eV_per_atom": -0.412, "band_gap_eV": 0.18, "least_direct_gap_eV": 0.18, "magnetic_order": "none"}, "measured": ["Measured at an unlisted temperature: a = 15.985 Å, b = 6.319 Å and c = 10.995 Å (Hirschle and Röhr, Zeitschrift für anorganische und allgemeine Chemie 626, 1992, 2000; COD 1526333). The relaxed volume is 10.4% larger. In the measured cell, the relaxed fractional coordinates put the farthest atom 0.39 Å from its measured place."], "notes_on_the_results": {"notes": ["Relaxed Cs₂Sb: space group Pnma, 24 atoms in the primitive cell, 51.09 Å³ per atom, 4.20 g/cm³", "Neighbours: Cs1 has 3 Sb (1 at 3.90 and 2 at 4.07 Å) and 7 Cs at 4.07 to 4.77 Å. Cs2 has 5 Cs at 3.78 to 4.36 Å and 6 Sb at 3.95 to 4.24 Å. Cs3 has 6 Cs (4 at 3.78 to 4.07 and 2 at 4.58 to 4.61 Å) and 6 Sb at 3.98 to 4.18 Å. Cs4 has 4 Sb (1 at 3.76, 2 at 4.04 and 1 at 4.13 Å) and 6 Cs at 3.90 to 4.61 Å. Sb1 has 1 Sb at 2.95 Å and 9 Cs at 3.76 to 4.24 Å [1 more Cs at 4.90 Å]. Sb2 has 1 Sb at 2.95 Å and 10 Cs at 3.90 to 4.18 Å.", "DFT ends in this structure both from the starting structure and from a learned potential's guess.", "Formation energy: −0.412 eV per atom, from bcc Cs (space group Im-3m) and rhombohedral Sb (space group R-3m).", "Magnetism: no moments survive from a start with parallel spins.", "Band gap (PBE): 0.18 eV, direct, at Γ. The valence bands are as high at a point near k = (0.28, 0.21, 0.04), to within 0.01 eV. Here k is in the reciprocal axes of the conventional cell."]}, "run_times": {"this_calculation": ["VASP, PBE single point, 2 runs (24 atoms, 6 k-points, spin-polarised, light settings): 2.3 to 3.5 min each on 32 vCPUs (AMD EPYC).", "The learned potential PET-OMat, finite-difference Hessian to precondition DFT's relaxation, 4 runs (24 atoms): 9 to 13 s each on 4 vCPUs (AMD EPYC), summing to 44 s.", "VASP, PBE relaxation, 4 runs (24 atoms): from 9.8 min (6 k-points, 5 steps) to 40 min (8 k-points, 10 steps) on 32 vCPUs, summing to 1.7 h.", "VASP, PBE single point with band energies (24 atoms, 24 k-points, bands at 57 k-points): 22 min on 32 vCPUs (AMD EPYC).", "Together these used 68 vCPU-hours."]}}